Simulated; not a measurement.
{"series": "Pt on C's site in diamond, at each charge, as a scatterer of heat", "what_changes": "the charge", "about": "These values are gathered from the members' own records, and the series may have further members that aren't given here. A pair of members is compared in the methods that have both. The methods disagree on it if two put it in opposite orders, each by more than any stated margin, and it's otherwise too close to tell if one is within that margin. Signs are counted likewise. A percentage is null where the mean size is within the margin. Agreement between methods doesn't show that they're right.", "quantities": [{"quantity": "the thermal resistivity that 1e20 defects per cm³ add at 300 K, in m K/kW", "methods_and_checks": ["Each value is from VASP's force constants in that method, our T-matrix for one defect, and phono3py's Boltzmann equation, with our own sum over the three lowest branches. HSE06 and PBEsol take part of their force constants from r²SCAN, so the three aren't independent. Scattering by free carriers is left out, and for dopants that give them the measured added resistivity is typically four times r²SCAN's. For other impurities r²SCAN's is typically off by a factor of 1.6, either way. Both missed our pass mark of 1.5. Defects nearly always lower the conductivity, so the tally of signs says little here."], "members": [{"member": "a charge of +2", "r²SCAN": 1.66, "HSE06": 1.55, "PBEsol": 1.63}, {"member": "a charge of +1", "note": "It's rough in every method, for a reason that its own record gives.", "r²SCAN": 2.35, "HSE06": 2.32, "PBEsol": 2.57}, {"member": "a charge of −1", "r²SCAN": 1.84, "HSE06": 1.72, "PBEsol": 1.81}], "agreement": {"all methods": {"on_each_member's_sign": {"agree": 3, "disagree": 0}, "on_each_pair's_order": {"agree": 3, "disagree": 0}}, "HSE06 against r²SCAN": {"on_each_member's_sign": {"agree": 3, "disagree": 0}, "on_each_pair's_order": {"agree": 3, "disagree": 0}, "mean_difference": -0.0867, "mean_absolute_difference_as_percent_of_the_mean_size": 4.4, "mean_absolute_difference_in_changes_between_members_as_percent_of_their_mean_size": 13.0}, "PBEsol against r²SCAN": {"on_each_member's_sign": {"agree": 3, "disagree": 0}, "on_each_pair's_order": {"agree": 3, "disagree": 0}, "mean_difference": 0.0533, "mean_absolute_difference_as_percent_of_the_mean_size": 4.8, "mean_absolute_difference_in_changes_between_members_as_percent_of_their_mean_size": 36.2}}}, {"quantity": "the fall in the conductivity, as a mean over directions, at 300 K with 1e20 defects per cm³, in per cent", "methods_and_checks": ["Each value is from VASP's force constants in that method, our T-matrix for one defect, and phono3py's Boltzmann equation, with our own sum over the three lowest branches. HSE06 and PBEsol take part of their force constants from r²SCAN, so the three aren't independent. Scattering by free carriers is left out, and for dopants that give them the measured added resistivity is typically four times r²SCAN's. For other impurities r²SCAN's is typically off by a factor of 1.6, either way. Both missed our pass mark of 1.5. Defects nearly always lower the conductivity, so the tally of signs says little here."], "members": [{"member": "a charge of +2", "r²SCAN": 78.9, "HSE06": 79.6, "PBEsol": 78.4}, {"member": "a charge of +1", "note": "It's rough in every method, for a reason that its own record gives.", "r²SCAN": 84.1, "HSE06": 85.3, "PBEsol": 85.1}, {"member": "a charge of −1", "r²SCAN": 80.6, "HSE06": 81.2, "PBEsol": 80.1}], "agreement": {"margin": 1.0, "all methods": {"on_each_member's_sign": {"agree": 3, "disagree": 0}, "on_each_pair's_order": {"agree": 3, "disagree": 0}}, "HSE06 against r²SCAN": {"on_each_member's_sign": {"agree": 3, "disagree": 0}, "on_each_pair's_order": {"agree": 3, "disagree": 0}, "mean_difference": 0.833, "mean_absolute_difference_as_percent_of_the_mean_size": 1.0, "mean_absolute_difference_in_changes_between_members_as_percent_of_their_mean_size": 11.5}, "PBEsol against r²SCAN": {"on_each_member's_sign": {"agree": 3, "disagree": 0}, "on_each_pair's_order": {"agree": 3, "disagree": 0}, "mean_difference": 0.0, "mean_absolute_difference_as_percent_of_the_mean_size": 0.8, "mean_absolute_difference_in_changes_between_members_as_percent_of_their_mean_size": 28.8}}}, {"quantity": "the guest's mean stiffness against being moved alone, as a change in per cent from that of the atom that it replaces", "methods_and_checks": ["Each value is from VASP's force constants in that method, our T-matrix for one defect, and phono3py's Boltzmann equation, with our own sum over the three lowest branches. HSE06 and PBEsol take part of their force constants from r²SCAN, so the three aren't independent. Scattering by free carriers is left out, and for dopants that give them the measured added resistivity is typically four times r²SCAN's. For other impurities r²SCAN's is typically off by a factor of 1.6, either way. Both missed our pass mark of 1.5."], "members": [{"member": "a charge of +2", "r²SCAN": 5.0, "HSE06": -1.0, "PBEsol": 3.0}, {"member": "a charge of +1", "note": "It's rough in every method, for a reason that its own record gives.", "r²SCAN": 3.0, "HSE06": -1.0, "PBEsol": 2.0}, {"member": "a charge of −1", "r²SCAN": -4.0, "HSE06": -5.0, "PBEsol": -2.0}], "agreement": {"margin": 2.0, "all methods": {"on_each_member's_sign": {"agree": 0, "disagree": 0, "too_close_to_tell": 3}, "on_each_pair's_order": {"agree": 2, "disagree": 0, "too_close_to_tell": 1}}, "HSE06 against r²SCAN": {"on_each_member's_sign": {"agree": 1, "disagree": 0, "too_close_to_tell": 2}, "on_each_pair's_order": {"agree": 2, "disagree": 0, "too_close_to_tell": 1}, "mean_difference": -3.67, "mean_absolute_difference_as_percent_of_the_mean_size": 91.7, "mean_absolute_difference_in_changes_between_members_as_percent_of_their_mean_size": 55.6}, "PBEsol against r²SCAN": {"on_each_member's_sign": {"agree": 1, "disagree": 0, "too_close_to_tell": 2}, "on_each_pair's_order": {"agree": 2, "disagree": 0, "too_close_to_tell": 1}, "mean_difference": -0.333, "mean_absolute_difference_as_percent_of_the_mean_size": 41.7, "mean_absolute_difference_in_changes_between_members_as_percent_of_their_mean_size": 44.4}}}]}